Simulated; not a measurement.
{"formula": "NiNb2O6", "space_group": "P321", "property": "band gap", "method": {"name": "HSE06, without phonons or spin–orbit coupling", "program": "dft", "known_error": "In our tests on 44 magnetic insulators of 3d metals, HSE06 missed the measured gap, mostly an edge of absorption, by 0.7 eV on average, and was usually too wide."}, "notes": ["Whether the gap is direct is judged in the zone of the magnetic cell, which is twice as large as the crystal's primitive cell and folds its bands.", "Excitations within a partly filled d shell can absorb light far below this gap.", "The remaining notes are on the crystal's structure and ground state.", "r²SCAN+U can choose the wrong magnetic order, or give one to a crystal that really has none."], "values": {"band_gap_eV": 3.84, "gap_type": "indirect", "least_direct_gap_eV": 3.97, "sizes_of_the_largest_moments_within_atomic_spheres_μB": {"Ni": 1.71}}, "measured": ["Measured on NiNb2O6 (columbite-type orthorhombic, Pbcn): band gap 2.2 eV."], "structure": {"cell": {"a": 8.652, "c": 4.584}, "sites": [["Ni", "1a", 0, 0, 0], ["Ni", "2d", "1/3", "2/3", 0.4912], ["Nb", "3e", 0.6305, 0, 0], ["Nb", "3f", 0.2961, 0, 0.5], ["O", "6g", 0.1043, 0.5441, 0.7381], ["O", "6g", 0.1089, 0.881, 0.7632], ["O", "6g", 0.2115, 0.7794, 0.2563]], "relaxed_in": "r²SCAN+U (U = 2.4 eV on Ni)", "starting_structure": "a calculated one from the Alexandria database"}, "ground_state": {"method": "r²SCAN+U", "program": "dft", "energy_above_hull_meV_per_atom": 17, "band_gap_eV": 2.9, "magnetic_order": "antiferromagnetic"}, "notes_on_the_results": {"notes": ["The remaining notes are on the crystal's structure and ground state.", "The crystal lies 17 meV per atom above another structure of this formula, a measured one (COD 2002316) in space group Pbcn."]}, "run_times": {"this_property": ["HSE06 single point with band energies (54 atoms, 18 k-points, bands at 3 k-points, spin-polarised): 4.4 min on 32 vCPUs (AMD EPYC)."]}}